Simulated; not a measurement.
{"formula": "Li2FeO2", "space_group": "C2/m", "property": "relaxed structure and formation energy", "method": {"name": "r²SCAN+U (U = 2.5 eV on Fe)", "program": "dft", "known_error": "On oxides and halides with a U in our tests, it missed measured formation enthalpies by 0.03 eV per atom and volumes by 1% on average. Its competing phases and elements may have used any of our builds. Put on one zero, their energies agreed within 0.13 meV per atom in nine of ten, but about one magnetic run in fifty ended in another state."}, "notes": ["A learned potential took the relaxation's first steps, and DFT finished it. No distortion of lower symmetry was looked for, except any that an order of spins or orbitals brings, so the crystal may be unstable against one.", "The hull is built from a list of measured and predicted phases of these elements, in the same method. Most of those were relaxed by a learned potential and then loosely by DFT, which in a few left the potential's cell as it was.", "The energies of the metals with a U, and of O₂, F₂ and Cl₂, each have a shift that is fitted to measured formation enthalpies.", "The formation energy is relative to bcc Li, Fe's fitted energy and O₂'s fitted energy.", "Its gap is called direct or indirect in the zone of the magnetic cell, which is 4 times as large as the crystal's primitive cell and folds its bands.", "In our tests on oxides, the gap in r²SCAN with a U missed measured ones by 0.5 eV on average, and was about as often too wide as too narrow.", "r²SCAN+U can choose the wrong magnetic order, or give one to a crystal that really has none."], "caution": "Some of these results are doubtful; see the notes after them.", "structure": {"cell": {"a": 5.232, "b": 3.299, "c": 5.192, "beta": 93.41}, "sites": [["Li", "4i", 0.3316, 0, 0.6348], ["Fe", "2a", 0, 0, 0], ["O", "4i", 0.3141, 0, 0.2465]], "relaxed_in": "r²SCAN+U (U = 2.5 eV on Fe)", "before_relaxation": {"source": "a calculated one from the Materials Project", "space_group": "C2/m", "cell": {"a": 5.335, "b": 3.319, "c": 5.262, "beta": 92.95}, "sites": [["Li", "4i", 0.3314, 0, 0.6353], ["Fe", "2a", 0, 0, 0], ["O", "4i", 0.3177, 0, 0.2444]]}}, "values": {"formation_energy_eV_per_atom": -1.797, "energy_above_hull_meV_per_atom": 66, "band_gap_eV": 2.75, "gap_is_direct": false, "least_direct_gap_eV": 2.93, "density_g_per_cm3": 3.78, "volume_Å3_per_atom": 8.95, "magnetic_order": "antiferromagnetic", "kind_of_order_is_decided_in_this_method": true, "net_moment_μB_per_formula_unit": 0.0, "dimensions_of_bonding": 3, "is_polar": false, "nearest_neighbours_Å": {"Li–O": 1.92, "Fe–O": 2.02}, "neighbours": {"Li": "4 O (1 at 1.92, 2 at 1.93 and 1 at 2.01 Å) [LiO₄ tetrahedron, angles 107 to 117°]", "Fe": "6 O (2 at 2.02 and 4 at 2.33 Å, the nearest two 180° apart) [FeO₆ octahedron, uneven bonds]", "O": "4 Li (1 at 1.92, 2 at 1.93 and 1 at 2.01 Å) and 3 Fe (1 at 2.02 and 2 at 2.33 Å)"}, "shortest_distances_of_other_pairs_Å": {"Li–Li": 2.29, "Li–Fe": 2.63, "Fe–Fe": 3.09}, "lowest_mixture_of_other_formulas": [{"formula": "Li5FeO4", "space_group": "Pbca", "share_of_atoms": 0.667, "formation_energy_eV_per_atom": -2.015, "structure_is_from": "the Materials Project"}, {"formula": "LiFeO2", "space_group": "I4_1/amd", "share_of_atoms": 0.267, "formation_energy_eV_per_atom": -1.949, "structure_is_from": "the Materials Project"}, {"formula": "Fe", "share_of_atoms": 0.067}], "energy_above_that_mixture_meV_per_atom": 66}, "notes_on_the_results": {"notes": ["Through its 4 O, Li shares edges with 3 Li and 3 Fe, and corners with 6 Li (Li–O–Li 107 to 117°) and 6 Fe. Through its 6 O, Fe shares edges with 6 Li and 6 Fe, and corners with 12 Li.", "Another structure of this formula, one from the Materials Project in space group Immm, lies 57 meV per atom below the crystal. That structure has a formation energy of −1.854 eV per atom and 10.2 Å³ per atom, and is listed with 5 atoms in its primitive cell. On its own mesh of k-points, that structure's gap is 2.3 eV in r²SCAN+U (a full calculation may find another magnetic order, and a gap that differs by about 1 eV).", "The lowest calculated mixture of competing phases rests on the fitted energy of Fe, with which that metal's compounds are usually off by 0.1 eV for each of its atoms, and seldom by over 0.3. Alloys and other metal-rich compounds of Fe are left out in r²SCAN+U, and one of them might lower the mixture.", "In its magnetic order, a distortion shifts atoms by up to 0.01 Å, which is averaged out in the structure that is given.", "Occupations of the d shells' natural orbitals, out of 1 for each spin, with U = 2.5 eV on Fe: Fe, majority 1.00 × 4, 0.99 and minority 0.99, 0.15, 0.07, 0.05 × 2.", "The electrons with a U may settle in several states, and this is the lowest that a search found in this cell."]}, "run_times": {"relaxation_and_ground_state": ["The learned potential PET-OMat, first guess at the structure, which DFT may not use (5 atoms): 7 s on 4 vCPUs (Intel Xeon).", "r²SCAN+U single point, 19 runs: from 5 s (5 atoms, 128 k-points, light settings) to 32 s (5 atoms, 864 k-points, spin-polarised) on 4 vCPUs (Intel Xeon), summing to 3.4 min.", "r²SCAN+U single point, 2 runs (spin-polarised): 13 s (10 atoms, 432 k-points) and 29 s (20 atoms, 216 k-points) on 16 vCPUs (Intel Xeon).", "r²SCAN+U search for the lowest filling of the orbitals, 2 runs (spin-polarised, light settings): 14 s (5 atoms, 64 k-points) and 23 s (20 atoms, 12 k-points) on 4 vCPUs (Intel Xeon).", "r²SCAN+U relaxation (5 atoms, 243 k-points, spin-polarised, 7 steps): 16 s on 4 vCPUs (Intel Xeon).", "r²SCAN+U relaxation, 2 runs (spin-polarised): 12 s (20 atoms, 60 k-points, 5 steps) and 21 s (10 atoms, 432 k-points, 6 steps) on 16 vCPUs.", "r²SCAN+U single point with band energies, 2 runs (20 atoms, 216 k-points, spin-polarised): 28 s (bands at 33 k-points) and 37 s (bands at 124 k-points) on 16 vCPUs (Intel Xeon).", "Together these used 55 vCPU-minutes."]}}